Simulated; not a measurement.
{"formula": "Hg2GeO4", "space_group": "Fddd", "property": "point defect", "of": {"defect": "Cl on O's site"}, "method": {"name": "HSE06 supercell at one k-point, with the atoms held where r²SCAN+rVV10 left them after a search in PBEsol, and corrected for its size", "program": "VASP 6.6.1, with our DFT code for the band gap and the permittivities, and pydefect 0.10.1 for the correction"}, "notes": ["Charges from +1 to −1 were calculated, in a supercell of 56 atoms whose images lie 10.2 Å apart. There, at one mean-value k-point, away from Γ, VASP relaxed eleven defect structures with PBEsol, and then, with r²SCAN+rVV10, the best at each charge that the defect held. A relaxation stops, often at its first step in the second functional, once it is predicted to gain under 4 meV more in the first or 8 meV in the second, and that gain is counted. One that runs out of steps may have up to 50 meV left. The size correction (after Kumagai and Oba) uses a static permittivity of 8.8 to 14.6 by axis.", "Only the nearest neighbours are listed, so longer bonds may be left out.", "A shallow level's depth isn't the hybrid's own, since the model takes its mass and permittivity from the study in r²SCAN.", "The remaining notes are on the crystal's structure and ground state.", "The gap in r²SCAN+rVV10 is typically 20 to 30% too narrow, by our tests."], "caution": "Some of these results are doubtful; see the notes after them.", "structure": {"origin_choice": 2, "cell": {"a": 6.639, "b": 10.483, "c": 11.529}, "sites": [["Hg", "16f", 0.125, 0.4512, 0.125], ["Ge", "8a", 0.125, 0.125, 0.125], ["O", "32h", 0.0187, 0.268, 0.4584]], "relaxed_in": "r²SCAN+rVV10", "starting_structure": "a measured one from the Crystallography Open Database"}, "values": {"host_band_gap_eV": 2.29, "stable_charges": [1, 0], "transition_levels": [{"charges": "+1/0", "above_valence_band_eV": 2.24, "below_conduction_band_eV": 0.04, "kind": "shallow donor"}]}, "ground_state": {"method": "r²SCAN+rVV10", "program": "our DFT code", "energy_above_hull_meV_per_atom": 18, "magnetic_order": "none"}, "notes_on_the_results": {"notes": ["VASP then ran HSE06 on two of the defect's structures and on the perfect cell, with the atoms held. Those are the states that were stable in r²SCAN or might become so, and the hybrid hasn't tested any other charge. The valence-band top is the perfect cell's highest level, moved by r²SCAN's step from its k-point to the true top, and the gap of 2.3 eV is HSE06's by our DFT code. These values leave out spin–orbit coupling, which hardly changes the ground state's gap.", "As the Fermi level rises through the gap, the defect's charge goes from +1 to 0. (+1/0) is shallow: no deeper state of its electron was found, and a hydrogen-like model with a calculated band mass of 0.4 free-electron masses binds it by roughly 0.045 eV. No negative state was found to be stable in the gap.", "Counting from the valence-band top, the study from r²SCAN+rVV10's energies, in the same gap, has (+1/0) shallow, about 0.045 eV from the conduction-band bottom by a hydrogen-like model.", "At a charge of +1, it has 2 Hg at 2.34 to 2.82 Å, 1 Ge at 2.66 Å and 1 O at 2.73 Å, where O had 1 Ge at 1.76 Å, 2 Hg at 2.07 to 2.67 Å and 1 O at 2.71 Å, and one Ge atom has moved 1.1 Å away from the defect's site.", "In HSE06 some of the charge is in a band at a charge of 0, so that state is left out.", "At a charge of −1 the extra electrons spread widely from each of the search's usual starting structures that settled in PBEsol, whose conduction band lies too low. So four distorted starting structures were relaxed again at a k-point where that band lies 0.24 eV higher. The lowest structure that kept those electrons localised was relaxed in r²SCAN+rVV10 at the usual k-point, and kept them there too.", "These further numbers aren't settled. A state at a charge of 0 isn't counted, since some of the charge is in a band. If it is counted, then by HSE06's own states, at +1 and 0, (+1/0) lies 0.77 eV inside the conduction band. The energy of so spread an electron depends on the cell. At its one k-point, the perfect crystal's lowest empty level lies 1.20 eV above the conduction-band bottom, and the electron gains up to 0.16 eV by exchange with itself.", "The remaining notes are on the crystal's structure and ground state.", "Learned potentials relaxed some other structures of this formula and put them higher, and DFT didn't calculate them, so one may still be lower."], "on_the_method": {"known_error": "Twenty donors' levels were 0.13 eV from measured ones on average, but the eight deeper than 0.1 eV were 0.3 off and the worst 1.2."}}, "run_times": {"this_property": ["Our DFT code, r²SCAN single point, 2 runs (14 atoms): 8 s (45 k-points) and 15 s (6×6×6 k-mesh) on 4 vCPUs (AMD EPYC).", "Our DFT code, r²SCAN single point with band energies, 3 runs (14 atoms): from 8 s (45 k-points, bands at 12 k-points) to 14 s (45 k-points, bands at 58 k-points) on 4 vCPUs (AMD EPYC), summing to 33 s.", "Our DFT code, HSE06 single point with band energies (14 atoms, 105 k-points, bands at 3 k-points): 2.0 min on 16 vCPUs (AMD EPYC).", "Our DFT code, r²SCAN DFPT Γ-point phonons, permittivity and Born charges with their ground state (14 atoms, 5×5×5 k-mesh, further k-points of its own for the field's response): 86 s on 16 vCPUs (AMD EPYC).", "pydefect, finite-size charge corrections, 12 runs: 2 to 3 s each on 4 vCPUs, summing to 29 s.", "Its runs, timed or not, include those on the perfect crystal, and the semilocal search for the defect's structures."]}}